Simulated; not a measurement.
{"formula": "MnH2I2", "space_group": "C2/m", "property": "refractive index and optical absorption", "method": {"name": "r²SCAN+U+rVV10 by independent particles, moved to HSE06's gap, without excitons, local fields, phonons or spin–orbit coupling", "program": "dft", "known_error": "We have no test on magnets, and in our tests on 54 other crystals with direct gaps over 1.2 eV, it missed the refractive index measured below the gap by 3% on average."}, "notes": ["In a magnet one shift for all transitions is crude, and those within an ion's own shell, which colour many such crystals, are missing. Local fields would lower the index and the absorption most for light polarised perpendicular to its layers. In our tests on four layered semiconductors, that index less the one within the layers was 0.2 to 0.6 too high, so a large birefringence may be half the real one, and a small one many times too small or of the wrong sign. If p, d or f levels of I form a band edge, spin–orbit coupling mixes them, which can brighten a weak or forbidden transition, though not one that parity forbids, and can shrink the spread between polarisations.", "Spin–orbit coupling, which is left out, narrows the band gap by an estimated 0.31 eV, and may move the onsets by as much. A solar cell's efficiency could be far from this one.", "The onsets share the error of HSE06's gap. We have no test on such magnets, and in our tests on 44 magnetic insulators of 3d metals HSE06 missed the measured gap by 0.7 eV on average.", "Coordinates of k are in the reciprocal axes of the conventional cell.", "The remaining notes are on the crystal's structure and ground state.", "In our tests on five chlorides and bromides, the gap in r²SCAN with a U was up to 1.5 eV too narrow.", "With spin–orbit coupling a gap in r²SCAN+U+rVV10 is usually too narrow, so it needn't be nearer the real one than the gap without.", "r²SCAN+U+rVV10 can choose the wrong magnetic order, or give one to a crystal that really has none."], "caution": "The crystal's structure or ground state is in some doubt; see the notes after the results.", "structure": {"cell": {"a": 7.171, "b": 4.147, "c": 8.98, "beta": 90.4}, "sites": [["Mn", "2a", 0, 0, 0], ["H", "4i", 0.0433, 0, 0.5231], ["I", "4i", 0.3319, 0, 0.8142]], "relaxed_in": "r²SCAN+U+rVV10 (U = 1.7 eV on Mn)", "starting_structure": "a calculated one from the Alexandria database"}, "values": {"refractive_index_at_long_wavelengths": 1.94, "electronic_permittivity": 3.77, "refractive_index_at_589_nm": 2.0, "refractive_index_at_589_nm_by_polarisation": {"at 7° from c": 1.94, "along b": 2.03, "nearly perpendicular to the bc plane": 2.05}, "birefringence_at_long_wavelengths": 0.09, "birefringence_at_589_nm": 0.107, "abbe_number": 22, "onset_of_direct_absorption_at_1_per_μm_eV": 4.44, "onset_above_band_gap_eV": 1.17, "onset_of_direct_absorption_at_10_per_μm_eV": 4.55, "direct_absorption_at_589_nm_per_μm": 0, "efficiency_of_an_ideal_solar_cell_0.5_μm_thick_by_direct_absorption_percent": 0.0}, "ground_state": {"method": "r²SCAN+U+rVV10", "program": "dft", "energy_above_hull_meV_per_atom": 15, "magnetic_order": "ferromagnetic", "kind_of_order_is_decided_in_this_method": false}, "notes_on_the_results": {"notes": ["Every transition is moved up by 0.68 eV, which makes the least direct gap 4.07 eV, as in HSE06. The band gap in HSE06 is 3.26 eV, and without a phonon or the flip of a spin nothing is absorbed between the two.", "The transition across r²SCAN+U+rVV10's least direct gap, at the zone-boundary point k = (1, 0, −0.5), is forbidden or nearly so: its Kane energy 2|p|²/m is under 0.01 eV. The first transition at that point whose mean Kane energy is 1 eV or more lies 1.11 eV higher.", "Direct absorption that is under 1 per μm, but can still matter in a thick piece, begins at the least direct gap of 4.07 eV.", "Some polarisation reaches 1 per μm at 4.43 eV, and at 4.81 eV all of them do, a spread of 0.38 eV. The first polarisation lies along b and the last along c, 90° apart.", "Up to 11 eV, the mean ε₂, smoothed by 0.1 eV, has peaks of 6.1 at 6.4 eV and 6.1 at 7.6 eV.", "The remaining notes are on the crystal's structure and ground state.", "The magnetic order is undecided, since the lowest states are too close to rank with confidence."]}, "run_times": {"this_property": ["HSE06 single point with band energies (5 atoms, 50 k-points, bands at 5 k-points, spin-polarised): 10 s on 16 vCPUs (AMD EPYC).", "PBEsol+U single point (5 atoms, 24 k-points, spin-polarised): 5 s on 4 vCPUs (Intel Xeon).", "HSE06 single point (5 atoms, 50 k-points, spin-polarised): 14 s on 16 vCPUs (Intel Xeon).", "r²SCAN+U+rVV10 single point with independent-particle optics (5 atoms, 324 k-points, 58 bands, k·p interpolation between the k-points, spin-polarised): 26 s on 16 vCPUs (AMD EPYC).", "r²SCAN+U+rVV10 single point with independent-particle optics (5 atoms, 324 k-points, 1 k-point for the optics, 17 empty bands, spin-polarised): 23 s on 16 vCPUs (Intel Xeon).", "Together these used 20 vCPU-minutes."]}}